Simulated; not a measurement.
{"formula": "Zr3TiIn", "space_group": "Cmcm", "property": "electric field gradients and quadrupole couplings", "method": {"name": "r²SCAN", "program": "dft", "known_error": "In our tests on 74 crystals, 83 quadrupole couplings of various elements lay typically 10% from the measured ones, and within 25% four times in five, though small ones can be far off."}, "notes": ["The gradients are for atoms at rest. Vzz is the tensor's principal value of largest size. A coupling is the size of eQVzz/h, for the isotope's tabulated quadrupole moment Q (Stone, IAEA, INDC(NDS)-0833, 2021). A site's number counts its element's sites in the structure's order.", "Spin–orbit coupling is left out, which can move the gradients at and beside In. In our tests it moved some heavy elements' by next to nothing, and Bi's in Bi₂Se₃ by over half."], "caution": "Some of these results are doubtful; see the notes after them.", "structure": {"cell": {"a": 4.204, "b": 23.288, "c": 4.424}, "sites": [["Zr", "4c", 0, 0.0493, 0.25], ["Zr", "4c", 0, 0.6595, 0.25], ["Zr", "4c", 0, 0.8429, 0.25], ["Ti", "4c", 0, 0.2515, 0.25], ["In", "4c", 0, 0.4441, 0.25]], "relaxed_in": "r²SCAN", "starting_structure": "a calculated one from the Alexandria database"}, "values": {"sites": {"Zr1": {"Vzz_1e21_V_per_m2": 2.9, "asymmetry": 0.79, "isotope": "91Zr", "quadrupole_coupling_size_MHz": 12.3, "highest_NQR_line_MHz": 3.38}, "Zr2": {"Vzz_1e21_V_per_m2": -6.24, "asymmetry": 0.4, "isotope": "91Zr", "quadrupole_coupling_size_MHz": 26.6, "highest_NQR_line_MHz": 7.74}, "Zr3": {"Vzz_1e21_V_per_m2": -2.74, "asymmetry": 0.02, "isotope": "91Zr", "quadrupole_coupling_size_MHz": 11.7, "highest_NQR_line_MHz": 3.5}, "Ti": {"Vzz_1e21_V_per_m2": 0.67, "asymmetry": 0.47, "isotope": "49Ti", "quadrupole_coupling_size_MHz": 4.0, "highest_NQR_line_MHz": 0.839}, "In": {"Vzz_1e21_V_per_m2": 6.48, "asymmetry": 0.67, "Vzz_axis": "along b", "isotope": "115In", "quadrupole_coupling_size_MHz": 121, "highest_NQR_line_MHz": 19.4}}}, "ground_state": {"method": "r²SCAN", "program": "dft", "energy_above_hull_meV_per_atom": 73, "magnetic_order": "none"}, "notes_on_the_results": {"notes": ["By Löwdin's projections, In's p orbital along the axis of Vzz holds 0.82 electrons, and the two across it 0.88 each on average. These counts move charge from anions to cations, so they compare only between sites with like neighbours, and to about 0.03 electron. In our tests an imbalance of under 0.2 electron followed the gradient poorly.", "At Zr1, Zr2, Zr3 and Ti, a coarser mesh of k-points may change the gradient by up to a quarter, or by 0.04 × 10²¹ V/m² where it is small."]}, "run_times": {"this_property": ["r²SCAN single point with electric field gradients, 2 runs (10 atoms): 12 s (880 k-points) and 34 s (1,920 k-points) on 16 vCPUs (AMD EPYC).", "r²SCAN single point (10 atoms, 480 k-points): 45 s on 4 vCPUs (AMD EPYC).", "Together these used 15 vCPU-minutes."]}}